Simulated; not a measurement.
{"formula": "SiC", "space_group": "P6_3mc", "property": "point defect", "of": {"defect": "P on C's site"}, "method": {"name": "DD-RSH-CAM supercell at one k-point, with the atoms relaxed from where r²SCAN left them after a search in PBEsol, and corrected for its size, with r²SCAN's changes of energy in a larger supercell of 156 atoms", "program": "VASP 6.6.1, with our DFT code for the band gap and the permittivities, and pydefect 0.10.1 for the correction", "known_error": "Seventeen donors' levels were 0.19 eV from measured ones on average, but the six deeper than 0.1 eV were 0.4 off and the worst 1.7; those tests had no larger supercell and no relaxation in the hybrid."}, "notes": ["Charges from +1 to −1 were calculated, in a supercell of 64 atoms whose images lie 9.6 Å apart. There, at one mean-value k-point, away from Γ, VASP relaxed nine defect structures with PBEsol, and then, with r²SCAN, the best at each charge that the defect held. A relaxation stops, often at its first step in the second functional, once it is predicted to gain under 4 meV more in the first or 8 meV in the second, and that gain is counted. One that runs out of steps may have up to 50 meV left. The size correction (after Kumagai and Oba) uses a static permittivity of 9.6 to 10.7 by axis.", "A DX centre isn't ruled out, since the search has missed that deep state of charge −1 in other such donors. Only the nearest neighbours are listed, so longer bonds may be left out.", "A shallow level's depth isn't the hybrid's own, since the model takes its mass and permittivity from the study in r²SCAN.", "The remaining notes are on the crystal's structure and ground state.", "The gap in r²SCAN is typically 20 to 30% too narrow, by our tests."], "caution": "Some of these results are doubtful; see the notes after them.", "structure": {"cell": {"a": 3.075, "c": 5.048}, "sites": [["Si", "2b", "1/3", "2/3", 0], ["C", "2b", "1/3", "2/3", 0.3758]], "relaxed_in": "r²SCAN", "starting_structure": "a measured one from the Crystallography Open Database"}, "values": {"host_band_gap_eV": 3.44, "stable_charges": [1, 0], "further_charges_may_be_stable": true, "transition_levels": [{"charges": "+1/0", "above_valence_band_eV": 3.39, "below_conduction_band_eV": 0.05, "kind": "shallow donor"}]}, "measured": ["Measured on SiC (6H, P63mc): defect level below the conduction band 80 meV, or 0.08 eV (for P, donor, hexagonal site).", "Measured on SiC (4H, P63mc): defect level below the conduction band 53 meV (for P, donor, hexagonal site, electrical measurements).", "Measured on SiC (4H, P63mc): defect level below the conduction band 120 meV (for P, donor, cubic site).", "Measured on SiC (6H, P63mc): defect level below the conduction band 0.13 eV (for P, donor, cubic site)."], "ground_state": {"method": "r²SCAN", "program": "our DFT code", "energy_above_hull_meV_per_atom": 0, "magnetic_order": "none"}, "notes_on_the_results": {"notes": ["VASP then relaxed the perfect cell and three of the defect's structures in DD-RSH-CAM, on the same lattice. The perfect cell's atoms hardly moved. The valence-band top is the perfect cell's highest level, moved by r²SCAN's step from its k-point to the true top, and the gap of 3.4 eV is DD-RSH-CAM's by our DFT code. DD-RSH-CAM's share of exact exchange falls from 100% at short range to 15% at long range, which is the inverse of the crystal's electronic permittivity, and is half way between at 0.3 Å.", "With r²SCAN, VASP also relaxed the states that are stable or nearly so in a larger supercell, of 156 atoms whose images lie 12.2 Å apart, and corrected them likewise. That changed their energies by −0.07 eV at +1 and −0.06 eV at 0. DD-RSH-CAM wasn't run in that cell, and its energies at those charges are given the same changes.", "As the Fermi level rises through the gap, the defect's charge goes from +1 to 0. (+1/0) is shallow: no deeper state of its electron was found, and a hydrogen-like model with a calculated band mass of 0.35 free-electron masses binds it by roughly 0.048 eV. No negative state was found to be stable in the gap (though the crossing (+1/−1) lies only 0.15 eV inside the conduction band).", "Counting from the valence-band top, the study from r²SCAN's energies, in HSE06's gap of 3.2 eV, has (+1/0) shallow, about 0.048 eV from the conduction-band bottom by a hydrogen-like model.", "At a charge of +1, it has 4 Si at 2.15 Å, where C had 4 Si at 1.89 Å.", "The defect's own relaxation in DD-RSH-CAM gained 0.00 eV at +1, 0.00 eV at 0 and 0.00 eV at −1.", "Another form of this crystal is 4 meV per atom lower, so this one may be unstable to a distortion that this supercell can't hold.", "The remaining notes are on the crystal's structure and ground state.", "Another structure of this formula is level with the crystal within the error of its estimate. The estimate rests on a stored DFT result in VASP's r²SCAN, shifted by a fit to the scale of our DFT code's r²SCAN. Only the shift depends on a structure that a learned potential relaxed."]}, "run_times": {"this_property": ["Our DFT code, r²SCAN DFPT permittivity and Born charges with their ground state (4 atoms, 320 k-points, 320-point k-mesh for the density and further k-points of its own for the field's response): 9 s on 4 vCPUs (AMD EPYC).", "Our DFT code, RPA@r²SCAN dielectric matrix at one q-point with its ground state (4 atoms, 18 k-points, 371 empty bands, 150 eV screening cutoff): 3 s on 4 vCPUs (AMD EPYC).", "Our DFT code, DD-RSH-CAM single point (4 atoms, 320 k-points): 5 s on 16 vCPUs (AMD EPYC).", "Our DFT code, DD-RSH-CAM's screened stand-in single point with band energies (4 atoms, 320 k-points, bands at 1 k-point): 9 s on 16 vCPUs (AMD EPYC).", "Our DFT code, r²SCAN single point (4 atoms, 320 k-points): 3 s on 4 vCPUs (AMD EPYC).", "Our DFT code, HSE06 single point with band energies (4 atoms, 320 k-points, bands at 1 k-point): 7 s on 16 vCPUs (AMD EPYC).", "Our DFT code, r²SCAN single point with band energies (4 atoms, 600 k-points, bands at 4 k-points): 3 s on 4 vCPUs (AMD EPYC).", "Our DFT code, r²SCAN DFPT Γ-point phonons, permittivity and Born charges with their ground state (4 atoms, 320 k-points, 320-point k-mesh for the density and further k-points of its own for the field's response): 12 s on 4 vCPUs (AMD EPYC).", "pydefect, finite-size charge corrections, 11 runs: 1 to 3 s each on 4 vCPUs, summing to 23 s.", "Its runs, timed or not, include those on the perfect crystal, and the semilocal search for the defect's structures."]}}